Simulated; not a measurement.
{"formula": "Y2ZrIr3", "space_group": "P-3m1", "property": "Mössbauer parameters", "of": {"nucleus": "193Ir"}, "method": {"name": "r²SCAN", "program": "dft", "known_error": "These runs use's own PAW data, which differ from the ground state's."}, "notes": ["Spin–orbit coupling is left out, which can move the gradients at and beside Ir. In our tests it moved some heavy elements' by next to nothing, and Bi's in Bi₂Se₃ by over half."], "caution": "The crystal's structure or ground state is in some doubt; see the notes after the results.", "values": {"sites": {"Ir1": {"isomer_shift_mm_per_s": 1.8, "quadrupole_splitting_mm_per_s": -1.38, "Vzz_1e21_V_per_m2": -8.93, "asymmetry": 0, "Vzz_axis": "along c (towards a neighbouring Zr)"}, "Ir2": {"isomer_shift_mm_per_s": 1.33, "quadrupole_splitting_mm_per_s": 0.56, "Vzz_1e21_V_per_m2": 3.65, "asymmetry": 0, "Vzz_axis": "along c (towards a neighbouring Y)"}}, "mean_isomer_shift_mm_per_s": 1.48}, "structure": {"cell": {"a": 4.753, "c": 5.909}, "sites": [["Y", "2d", "1/3", "2/3", 0.3378], ["Zr", "1a", 0, 0, 0], ["Ir", "1b", 0, 0, 0.5], ["Ir", "2d", "1/3", "2/3", 0.8593]], "relaxed_in": "r²SCAN", "starting_structure": "a calculated one from the Alexandria database"}, "ground_state": {"method": "r²SCAN", "program": "dft", "energy_above_hull_meV_per_atom": 65, "magnetic_order": "none"}, "notes_on_the_results": {"notes": ["The parameters are for atoms at rest. Velocities are for the γ ray of 73 keV. The splitting has the sign of eQVzz, for the ground level's tabulated quadrupole moment Q of +751 mb (Stone, IAEA, INDC(NDS)-0833, 2021). A site's number counts its element's sites in the structure's order.", "By Löwdin's projections in the DFT code, Ir1's d orbitals hold 8.15 electrons, and dxy + dx²−y² − (dxz + dyz)/2 − dz² is +0.08, with z along the axis of Vzz; Ir2's d orbitals hold 8.11 electrons, and dxy + dx²−y² − (dxz + dyz)/2 − dz² is −0.05, with z along the axis of Vzz. These counts move charge from anions to cations, so they compare only between sites with like neighbours, and to about 0.03 electron. A positive imbalance makes Vzz more positive, but uneven p orbitals, which aren't counted, often outweigh it.", "The isomer shift is against Ir metal, from the density at the nucleus by a straight line that is fitted to the measured shifts of 7 sites. So few sites make the known error itself unsure, and five of them are complex ions, which we calculated in salts of our own choice.", "The remaining notes are on the crystal's structure and ground state.", "The crystal lies 65 meV per atom above another structure of this formula, one built by analogy with a form of Y₂MnIr₃, in space group P6_3/mmc."]}, "run_times": {"this_property": ["r²SCAN single point with electric field gradients (6 atoms, 3,888 k-points): 1.7 min on 4 vCPUs (Intel Xeon).", "r²SCAN single point with electric field gradients on a coarser k-mesh as a check (6 atoms, 1,764 k-points): 60 s on 4 vCPUs (Intel Xeon).", "r²SCAN single point (6 atoms, 972 k-points): 24 s on 4 vCPUs (Intel Xeon).", "Together these used 12 vCPU-minutes."]}}